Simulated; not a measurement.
{"formula": "C22H38F6MnN8O4P", "space_group": "P-1", "property": "magnetic ground state among collinear orders", "method": {"name": "r²SCAN+rVV10", "program": "dft", "known_error": "On insulators without a U in our tests, it told rightly whether a magnet has a net moment or is an antiferromagnet in 124 of 135, missed measured ordered moments by 0.4 μB on average, and gave an order to 9 of 22 that really have none. Its competing phases and elements may have used any of our builds. Put on one zero, their energies agreed within 0.13 meV per atom in nine of ten, but about one magnetic run in fifty ended in another state."}, "notes": ["The moments are spins alone, and a site's is that within a sphere whose radius is about 0.4 of its atom's shortest bond.", "Without a U, the gap in r²SCAN+rVV10 of a compound with moments on an open d shell can be several times too narrow."], "caution": "Some of these results are doubtful; see the notes after them.", "structure": {"cell": {"a": 7.18, "b": 7.731, "c": 13.219, "alpha": 76.33, "beta": 77.8, "gamma": 81.37}, "sites": [["N", "2i", 0.1434, 0.784, 0.1755], ["N", "2i", 0.2119, 0.1157, 0.0253], ["N", "2i", 0.337, 0.8317, 0.2721], ["N", "2i", 0.4624, 0.136, 0.0975], ["H", "2i", 0.0311, 0.1026, 0.6339], ["H", "2i", 0.0377, 0.2957, 0.5319], ["H", "2i", 0.0504, 0.8063, 0.7741], ["H", "2i", 0.0765, 0.5355, 0.6302], ["H", "2i", 0.1103, 0.4743, 0.7624], ["H", "2i", 0.1212, 0.862, 0.4605], ["H", "2i", 0.1713, 0.3136, 0.6817], ["H", "2i", 0.1333, 0.6637, 0.8862], ["H", "2i", 0.2164, 0.4442, 0.1564], ["H", "2i", 0.2489, 0.3413, 0.8975], ["H", "2i", 0.2528, 0.4462, 0.4568], ["H", "2i", 0.2626, 0.3485, 0.2855], ["H", "2i", 0.2981, 0.7359, 0.766], ["H", "2i", 0.3248, 0.9176, 0.8652], ["H", "2i", 0.3858, 0.9202, 0.3035], ["H", "2i", 0.414, 0.5013, 0.1979], ["H", "2i", 0.3784, 0.6173, 0.4694], ["H", "2i", 0.463, 0.5018, 0.3653], ["H", "2i", 0.4381, 0.6362, 0.0149], ["Mn", "1a", 0, 0, 0], ["C", "2i", 0.0692, 0.4261, 0.7], ["C", "2i", 0.0571, 0.7968, 0.4137], ["C", "2i", 0.1348, 0.6234, 0.2638], ["C", "2i", 0.1674, 0.7749, 0.8186], ["C", "2i", 0.2149, 0.697, 0.3451], ["C", "2i", 0.2671, 0.8896, 0.1822], ["C", "2i", 0.2658, 0.47, 0.2235], ["C", "2i", 0.3005, 0.2599, 0.9662], ["C", "2i", 0.315, 0.0452, 0.1031], ["C", "2i", 0.3348, 0.5569, 0.4128], ["C", "2i", 0.4549, 0.2708, 0.0109], ["P", "1f", 0.5, 0, 0.5], ["O", "2i", 0.0848, 0.7798, 0.0861], ["O", "2i", 0.1891, 0.9306, 0.8533], ["F", "2i", 0.3499, 0.0904, 0.421], ["F", "2i", 0.3496, 0.8607, 0.5671], ["F", "2i", 0.4081, 0.1385, 0.5762]], "relaxed_in": "r²SCAN+rVV10", "starting_structure": "a measured one from the Crystallography Open Database"}, "values": {"magnetic_order": "ferromagnetic", "kind_of_order_is_decided_in_this_method": false, "net_moment_μB_per_formula_unit": 4.0, "magnetisation_T": 0.067, "site_moments_μB": {"Mn": 3.26}}, "ground_state": {"method": "r²SCAN+rVV10", "program": "dft", "energy_above_hull_meV_per_atom": 227}, "notes_on_the_results": {"notes": ["Its volume ends 8% smaller than in the measured structure from which it began. The calculation leaves out thermal and zero-point expansion.", "The magnetic order is undecided, since the lowest states are too close to rank with confidence. One of them has opposed spins and no net moment, and the values are for another. The spins lie 7.2 Å or more apart and hardly couple, so they would be paramagnetic at all but the lowest temperatures.", "This is the lowest state found from eight collinear starts. With the full k-points, and relaxed only where that promised a gain, the best other state, in which the share of Mn–Mn pairs that are opposed is none at 7.18 Å, all at 7.73 Å and none at 13.22 Å, lies within 0.1 meV per Mn of it.", "Other spin states of Mn were relaxed from the one that is given, of a net 4 μB per Mn, with any net moment held. They kept its symmetry, so another distortion could lower them. The state of 2 μB lies 351 meV per Mn higher. Removing the spin costs 1.9 eV with no atom moved, so that wasn't relaxed."]}}